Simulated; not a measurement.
{"formula": "CsPuVS4", "space_group": "P2_1/m", "property": "electric field gradients and quadrupole couplings", "method": {"name": "r²SCAN+rVV10", "program": "dft", "known_error": "In our tests on 74 crystals, none a known magnet or with a U, 83 quadrupole couplings lay typically 10% from the measured ones, but small ones can be far off, and in four salts with nearly degenerate d orbitals Fe's Mössbauer splittings were mostly 1.6 to 3 times too large."}, "notes": ["The gradients are for atoms at rest. Vzz is the tensor's principal value of largest size. A coupling is the size of eQVzz/h, for the isotope's tabulated quadrupole moment Q (Stone, IAEA, INDC(NDS)-0833, 2021). A site's number counts its element's sites in the structure's order.", "Spin–orbit coupling is left out, which can move the gradients at and beside Pu. In our tests it moved some heavy elements' by next to nothing, and Bi's in Bi₂Se₃ by over half.", "The gradients are those of the magnetic state, whose order, uneven filling of the orbitals or slight distortion can give a site a gradient or an asymmetry that the structure's symmetry forbids. Where it makes a site's atoms differ, the largest is given. An NQR line leaves out the hyperfine field of that order, which would split it.", "The remaining notes are on the crystal's structure and ground state.", "A partly filled 5f shell has several states in r²SCAN, and a calculation can end in one that is up to 0.1 eV per atom above the lowest, with another gap and another ranking of the magnetic orders.", "r²SCAN puts the filled 5f levels of plutonium too high and the empty ones too low, which can close a gap, and then makes its magnetic order unreliable.", "Without a U, r²SCAN+rVV10 can turn an insulating sulfide or selenide with moments into a metal, as r²SCAN did GaV₄S₈ in our tests, though most such metals had no gap in HSE06 either.", "r²SCAN+rVV10 can give a metal moments that are too large, or that the real one lacks, and can choose the wrong order."], "caution": "Some of these results are doubtful; see the notes after them.", "values": {"sites": {"Cs": {"Vzz_1e21_V_per_m2": 5.86, "asymmetry": 0.75, "isotope": "133Cs", "quadrupole_coupling_size_MHz": 0.486, "highest_NQR_line_MHz": 0.098}, "Pu": {"Vzz_1e21_V_per_m2": null}, "V": {"Vzz_1e21_V_per_m2": 2.7, "asymmetry": 0.88, "Vzz_axis": "along b", "isotope": "51V", "quadrupole_coupling_size_MHz": 3.39, "highest_NQR_line_MHz": 0.666}, "S1": {"Vzz_1e21_V_per_m2": -0.84, "asymmetry": 0.17, "isotope": "33S", "quadrupole_coupling_size_MHz": 1.41, "highest_NQR_line_MHz": 0.71}, "S2": {"Vzz_1e21_V_per_m2": 2.78, "asymmetry": 0.55, "isotope": "33S", "quadrupole_coupling_size_MHz": 4.66, "highest_NQR_line_MHz": 2.45}, "S3": {"Vzz_1e21_V_per_m2": -1.21, "asymmetry": 0.85, "isotope": "33S", "quadrupole_coupling_size_MHz": 2.04, "highest_NQR_line_MHz": 1.14}}}, "structure": {"cell": {"a": 6.484, "b": 6.56, "c": 9.431, "beta": 109.2}, "sites": [["Cs", "2e", 0.2309, 0.25, 0.4396], ["Pu", "2e", 0.2674, 0.25, 0.9551], ["V", "2e", 0.7153, 0.25, 0.8332], ["S", "2e", 0.9195, 0.25, 0.689], ["S", "2e", 0.9198, 0.25, 0.0684], ["S", "4f", 0.4864, 0.5063, 0.7979]], "relaxed_in": "r²SCAN+rVV10", "starting_structure": "a calculated one from the Alexandria database"}, "ground_state": {"method": "r²SCAN+rVV10", "program": "dft", "energy_above_hull_meV_per_atom": 57, "magnetic_order": "ferromagnetic", "kind_of_order_is_decided_in_this_method": false}, "notes_on_the_results": {"notes": ["In 10²¹ V/m², Vzz comes out as +50.9 (asymmetry 0.21) at Pu. That isn't given as a value, since the f shell may be partly filled, and this calculation can't be relied on for which of its orbitals are filled.", "By Löwdin's projections, V's d orbitals hold 3.71 electrons, and dxy + dx²−y² − (dxz + dyz)/2 − dz² is +0.09, with z along the axis of Vzz. These counts move charge from anions to cations, so they compare only between sites with like neighbours, and to about 0.03 electron. A positive imbalance makes Vzz more positive, but uneven p orbitals, which aren't counted, often outweigh it.", "At Cs, S1, S2 and S3, a coarser mesh of k-points may change the gradient by up to a quarter, or by 0.04 × 10²¹ V/m² where it is small.", "Where the asymmetry is near 1, Vzz's sign and axis say little.", "The remaining notes are on the crystal's structure and ground state.", "The ground state's moments on plutonium are the spins alone, without the orbital moments that spin–orbit coupling brings. The real moments on plutonium, and their order, may be quite different, or they may vanish.", "The magnetic order is undecided, since the lowest states are too close to rank with confidence."]}, "run_times": {"this_property": ["r²SCAN+rVV10 single point with electric field gradients, 2 runs (14 atoms, spin-polarised): 79 s (252 k-points) and 3.2 min (528 k-points) on 16 vCPUs (Intel Xeon).", "r²SCAN+rVV10 single point (14 atoms, 240 k-points, spin-polarised): 2.0 min on 16 vCPUs (Intel Xeon).", "Together these used 1.7 vCPU-hours."]}}